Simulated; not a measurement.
{"formula": "YScAl", "space_group": "P-62m", "property": "electric field gradients and quadrupole couplings", "method": {"name": "r²SCAN", "program": "dft", "known_error": "In our tests on 74 crystals, none a known magnet or with a U, 83 quadrupole couplings lay typically 10% from the measured ones, but small ones can be far off, and in four salts with nearly degenerate d orbitals Fe's Mössbauer splittings were mostly 1.6 to 3 times too large."}, "notes": ["The gradients are for atoms at rest. Vzz is the tensor's principal value of largest size. A coupling is the size of eQVzz/h, for the isotope's tabulated quadrupole moment Q (Stone, IAEA, INDC(NDS)-0833, 2021). A site's number counts its element's sites in the structure's order.", "The gradients are those of the magnetic state, whose order, uneven filling of the orbitals or slight distortion can give a site a gradient or an asymmetry that the structure's symmetry forbids. Where it makes a site's atoms differ, the largest is given. An NQR line leaves out the hyperfine field of that order, which would split it.", "The remaining notes are on the crystal's structure and ground state.", "r²SCAN can give a metal moments that are too large, or that the real one lacks, and can choose the wrong order."], "caution": "Some of these results are doubtful; see the notes after them.", "values": {"sites": {"Y": {"Vzz_1e21_V_per_m2": 2.82, "asymmetry": 0.99}, "Sc": {"Vzz_1e21_V_per_m2": -1.48, "asymmetry": 0.24, "isotope": "45Sc", "quadrupole_coupling_size_MHz": 7.9, "highest_NQR_line_MHz": 1.68}, "Al1": {"Vzz_1e21_V_per_m2": 1.1, "asymmetry": 0.0, "Vzz_axis": "along c", "isotope": "27Al", "quadrupole_coupling_size_MHz": 3.9, "highest_NQR_line_MHz": 1.17}, "Al2": {"Vzz_1e21_V_per_m2": 3.17, "asymmetry": 0.0, "Vzz_axis": "along c", "isotope": "27Al", "quadrupole_coupling_size_MHz": 11.2, "highest_NQR_line_MHz": 3.37}}}, "structure": {"cell": {"a": 8.162, "c": 3.899}, "sites": [["Y", "3f", 0.3987, 0, 0], ["Sc", "3g", 0.7396, 0, 0.5], ["Al", "1a", 0, 0, 0], ["Al", "2d", "1/3", "2/3", 0.5]], "relaxed_in": "r²SCAN", "starting_structure": "a calculated one from the Alexandria database"}, "ground_state": {"method": "r²SCAN", "program": "dft", "energy_above_hull_meV_per_atom": 21, "magnetic_order": "ferromagnetic"}, "notes_on_the_results": {"notes": ["By Löwdin's projections, Al1's p orbital along the axis of Vzz holds 0.89 electrons, and the two across it 1.03 each on average; Al2's p orbital along the axis of Vzz holds 0.76 electrons, and the two across it 1.00 each on average. These counts move charge from anions to cations, so they compare only between sites with like neighbours, and to about 0.03 electron. In our tests such counts followed large changes of a gradient, but not always those of about 10%.", "At Y and Sc, a coarser mesh of k-points may change the gradient by up to a quarter, or by 0.04 × 10²¹ V/m² where it is small.", "Where the asymmetry is near 1, Vzz's sign and axis say little."]}, "run_times": {"this_property": ["r²SCAN single point with electric field gradients, 2 runs (9 atoms, spin-polarised): 44 s (2,100 k-points) and 79 s (1,024 k-points) on 16 vCPUs.", "r²SCAN single point (9 atoms, 468 k-points, spin-polarised): 3.4 min on 4 vCPUs (Intel Xeon).", "Together these used 46 vCPU-minutes."]}}